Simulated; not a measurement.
{"formula": "C10H6F4O4", "space_group": "P2_1/c", "property": "refractive index and optical absorption", "method": {"name": "r²SCAN+rVV10 by independent particles, moved to HSE06's gap, without excitons, local fields, phonons or spin–orbit coupling", "program": "dft", "known_error": "In our tests on three crystals of molecules or rare-gas atoms the refractive index was 6 to 9% too high, partly because their relaxed cells are denser than the measured ones."}, "notes": ["Local fields, which are strong in a molecule or a molecular ion, would lower the index most along its bonds, and can halve the birefringence, though they hardly changed a carbonate's.", "The onsets rest on HSE06's gap, which is too narrow in such crystals, and leave out excitons, which lower a real edge and so take back much of that error, or reverse it. In our two tests, that gap lay 0.3 and 0.4 eV above the measured edge of absorption.", "Coordinates of k are in the reciprocal axes of the conventional cell.", "The remaining notes are on the crystal's structure and ground state.", "In a crystal of molecules, the gap in r²SCAN+rVV10 was typically 35 to 45% narrower than by G₀W₀ in our tests."], "structure": {"cell": {"a": 6.25, "b": 4.607, "c": 17.189, "beta": 107.52}, "sites": [["C", "4e", 0.024, 0.2037, 0.4412], ["C", "4e", 0.0417, 0.0839, 0.878], ["C", "4e", 0.1815, 0.5715, 0.0654], ["C", "4e", 0.205, 0.1275, 0.5082], ["C", "4e", 0.2728, 0.597, 0.304], ["H", "4e", 0.1607, -0.0336, 0.7448], ["H", "4e", 0.2405, 0.8196, 0.3186], ["H", "4e", 0.4469, 0.5699, 0.306], ["O", "4e", 0.1094, 0.0778, 0.1574], ["O", "4e", 0.2401, 0.0991, 0.8652], ["F", "4e", 0.3578, 0.6184, 0.1301], ["F", "4e", 0.4029, 0.2423, 0.0223]], "relaxed_in": "r²SCAN+rVV10", "starting_structure": "a measured one from the Crystallography Open Database"}, "values": {"refractive_index_at_long_wavelengths": 1.69, "electronic_permittivity": 2.86, "refractive_index_at_589_nm": 1.74, "refractive_index_at_589_nm_by_polarisation": {"along b": 1.67, "at 11° from c": 1.7, "at 28° from a": 1.82}, "birefringence_at_long_wavelengths": 0.136, "birefringence_at_589_nm": 0.151, "abbe_number": 20, "onset_of_direct_absorption_at_1_per_μm_eV": 4.04, "onset_above_band_gap_eV": 0.02, "onset_of_direct_absorption_at_10_per_μm_eV": 4.05, "direct_absorption_at_589_nm_per_μm": 0, "efficiency_of_an_ideal_solar_cell_0.5_μm_thick_by_direct_absorption_percent": 0.0}, "ground_state": {"method": "r²SCAN+rVV10", "program": "dft", "energy_above_hull_meV_per_atom": 318, "magnetic_order": "none"}, "notes_on_the_results": {"notes": ["Every transition is moved up by 0.88 eV, which makes the least direct gap 4.04 eV, as in HSE06. The band gap in HSE06 is 4.01 eV, and without phonons nothing is absorbed between the two.", "The transition across r²SCAN+rVV10's least direct gap, at a point near k = (0, 0.44, 0), is weak: its Kane energy 2|p|²/m is 0.52 eV, as a mean over polarisations. Several states lie at each end, and the Kane energy is summed over those at one end. The first transition at that point whose mean Kane energy is 1 eV or more lies 0.66 eV higher. But absorption is strong just above that gap, so the transition across the least direct gap doesn't describe the edge.", "Some polarisation reaches 1 per μm at 4.04 eV, and each has done so by 4.65 eV. But they don't all reach it at once until 5.09 eV.", "Up to 11 eV, the mean ε₂, smoothed by 0.1 eV, has 7 peaks, of which the lowest in energy and the most prominent are 2.2 at 4.2 eV, 3.0 at 4.8 eV, 2.3 at 5.9 eV and 2.3 at 7.5 eV.", "The remaining notes are on the crystal's structure and ground state.", "Its volume ends 9% smaller than in the measured structure from which it began. The calculation leaves out thermal and zero-point expansion."]}, "run_times": {"this_property": ["HSE06 single point with band energies (48 atoms, 12 k-points, bands at 7 k-points): 48 s on 16 vCPUs (Intel Xeon).", "r²SCAN+rVV10 single point with independent-particle optics (48 atoms, 40 k-points, 20-point k-mesh for the optics, 213 bands, k·p interpolation between the k-points): 35 s on 16 vCPUs (Intel Xeon).", "r²SCAN+rVV10 single point with independent-particle optics (48 atoms, 40 k-points, 1 k-point for the optics, 67 empty bands): 23 s on 16 vCPUs (Intel Xeon).", "Together these used 28 vCPU-minutes."]}}